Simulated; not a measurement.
{"material": "amorphous Ho₀.₆Al₀.₄O₁.₅ on 3C-SiC", "family": "amorphous insulators on silicon, germanium and other cubic channels", "design": {"channel": "3C-SiC", "host": "Ho", "guest": "Al", "share": 0.4, "nitrogen": 0}, "what": "one periodic stack of amorphous Ho₀.₆Al₀.₄O₁.₅ and 3C-SiC(001), with two interfaces", "formula": "Al14Ho20C60O71Si70", "method": "A stack is periodic, with two abrupt interfaces on 3C-SiC(001), and has no native oxide, interlayer, hydrogen or fixed charge. Both of the channel's faces end in Si. The insulator has just enough extra anions to take the electrons of the faces' cut bonds. The insulator was melted and quenched between the faces by the learned potential PET-MAD, with every mass set to 25 u, under restraints that keep the channel whole, its back bonds free of anions, the anions apart and the film unpolarised. Then r²SCAN relaxed it for up to about eight steps at one k-point, with the channel's inner planes held, and lined up the two sides by the potentials at their atoms. The insulator's edges are medians over 6 cells of the glass alone, which PET-MAD quenched and r²SCAN relaxed. They are from PBE0 with 1/ε∞ of exact exchange, in one snapshot of PET-MAD's zero-point and 300 K vibrations. The channel's edges are HSE06's at r²SCAN's lattice, with the valence edge raised as spin–orbit coupling raises r²SCAN's. The code is our DFT code, but for the channel's lattice and spin–orbit shift and the glass's ε∞, which are VASP's.", "check_against_measurements": {"summary": "This method failed its check, against internal photoemission from one group on 12 channels and photoemission from seven groups on silicon. Between channels, a change in the insulator's conduction edge over the channel's valence edge was 0.68 eV off (root mean square), where 0.5 was allowed and predicting no change gives 0.70. A change of insulator was 0.69 eV off for electrons, against 0.64, and 0.87 for holes, against 0.92. Without silica, both were about twice as far off as predicting no change. Against internal photoemission, the conduction edges of insulators other than silica lay 0.5 eV too low on silicon, on average, and 0.5 eV too high on germanium. Barriers for holes were 0.7 eV too high on average, and Al₂O₃'s and HfO₂'s on silicon 0.9 to 2.3 eV too high. Nine of the alloy channels weren't compared, SiGe among them. The channel's gap, which the barrier for electrons subtracts, is unchecked, as are the density, the permittivity and the bonds.", "properties": {}}, "known_limit": "Where our DFT code holds a lanthanide's 4f shell in the core, it uses pslibrary's PAW files with an added f projector. That projector was set by agreement with VASP, so a repeat in VASP isn't wholly independent.", "caveats": ["The potential feels no long-range field, and it sets where the ions near the interface end up, and so the interface's dipole. Melting eight pairs again in r²SCAN moved their mean barriers by up to 0.7 eV, and the standard errors leave that out.", "A stack has a gap if r²SCAN gives it over 0.3 eV at its one k-point. The others are averaged in, and the mean is unsound if they are the majority.", "The learned potential treated Ho as Y. DFT has Ho with its 4f shell in the core, so the edges leave out any 4f levels.", "By our own rule, a cell is partly crystallised if its cations' strongest Bragg peak is over half a perfect crystal's. Glassy ones have 0.15 to 0.4 of it, and some lie between.", "The hybrid's gaps of these glasses can miss those of real films by about 2 eV either way. Silica's is 9.9 eV against a measured 8.9 (Afanas'ev and Stesmans, 2000)."], "this_stack": {"electron_barrier_ev": 2.817, "hole_barrier_ev": 1.102, "r2scan_gap_at_one_k_point_ev": 2.504}, "mean_of_all_stacks": {"electron_barrier_ev": 2.908, "hole_barrier_ev": 1.012, "percent_with_a_gap": 100.0}, "partly_crystallised": false, "strongest_bragg_peak_of_the_cations": 0.308, "mean_atom_of_the_channel_faces": {"bonds_to_insulator_anions": 2.05, "bonds_to_insulator_cations": 0.0, "bonds_along_the_face": 0.0, "share_with_under_four_bonds": 0.0}, "largest_force_left_ev_angstrom": 0.123, "quench_ps": 13.8, "structure_from_learned_potential": {"lattice_angstrom": [[8.708, 4.354, 0.0], [-4.354, 8.708, 0.0], [0.0, 0.0, 31.215]], "sites_fractional": [["Si", 0.9994, 0.9959, 0.4116], ["Si", 0.281, 0.0818, 0.4234], ["Si", 0.2029, 0.3977, 0.4157], ["Si", 0.4866, 0.4909, 0.4145], ["Si", 0.4049, 0.797, 0.4132], ["Si", 0.7021, 0.9102, 0.433], ["Si", 0.6248, 0.2183, 0.4199], ["Si", 0.9119, 0.3038, 0.4136], ["Si", 0.76, 0.6069, 0.4215], ["Si", 0.1237, 0.7042, 0.4233], ["C", 0.2521, 0.242, 0.3859], ["C", 0.3487, 0.9517, 0.3836], ["C", 0.4468, 0.6447, 0.3811], ["C", 0.5512, 0.3476, 0.3815], ["C", 0.652, 0.0537, 0.3895], ["C", 0.7411, 0.7568, 0.3858], ["C", 0.8498, 0.4595, 0.386], ["C", 0.953, 0.1515, 0.3807], ["C", 0.0544, 0.8408, 0.3833], ["C", 0.1504, 0.551, 0.3853], ["Si", 0.1036, 0.1994, 0.3475], ["Si", 0.2008, 0.8984, 0.348], ["Si", 0.2978, 0.5992, 0.3475], ["Si", 0.4012, 0.2952, 0.3486], ["Si", 0.5029, 0.0034, 0.3508], ["Si", 0.6006, 0.7021, 0.3485], ["Si", 0.7008, 0.4023, 0.3481], ["Si", 0.7967, 0.099, 0.3491], ["Si", 0.8954, 0.7962, 0.3504], ["Si", 0.9987, 0.5051, 0.3495], ["C", 0.15, 0.05, 0.3138], ["C", 0.45, 0.15, 0.3138], ["C", 0.35, 0.45, 0.3138], ["C", 0.65, 0.55, 0.3138], ["C", 0.55, 0.85, 0.3138], ["C", 0.85, 0.95, 0.3138], ["C", 0.75, 0.25, 0.3138], ["C", 0.05, 0.35, 0.3138], ["C", 0.95, 0.65, 0.3138], ["C", 0.25, 0.75, 0.3138], ["Si", 0.0, 0.0, 0.279], ["Si", 0.3, 0.1, 0.279], ["Si", 0.2, 0.4, 0.279], ["Si", 0.5, 0.5, 0.279], ["Si", 0.4, 0.8, 0.279], ["Si", 0.7, 0.9, 0.279], ["Si", 0.6, 0.2, 0.279], ["Si", 0.9, 0.3, 0.279], ["Si", 0.8, 0.6, 0.279], ["Si", 0.1, 0.7, 0.279], ["C", 0.25, 0.25, 0.2441], ["C", 0.35, 0.95, 0.2441], ["C", 0.45, 0.65, 0.2441], ["C", 0.55, 0.35, 0.2441], ["C", 0.65, 0.05, 0.2441], ["C", 0.75, 0.75, 0.2441], ["C", 0.85, 0.45, 0.2441], ["C", 0.95, 0.15, 0.2441], ["C", 0.05, 0.85, 0.2441], ["C", 0.15, 0.55, 0.2441], ["Si", 0.1, 0.2, 0.2092], ["Si", 0.2, 0.9, 0.2092], ["Si", 0.3, 0.6, 0.2092], ["Si", 0.4, 0.3, 0.2092], ["Si", 0.5, 1.0, 0.2092], ["Si", 0.6, 0.7, 0.2092], ["Si", 0.7, 0.4, 0.2092], ["Si", 0.8, 0.1, 0.2092], ["Si", 0.9, 0.8, 0.2092], ["Si", 1.0, 0.5, 0.2092], ["C", 0.15, 0.05, 0.1744], ["C", 0.45, 0.15, 0.1744], ["C", 0.35, 0.45, 0.1744], ["C", 0.65, 0.55, 0.1744], ["C", 0.55, 0.85, 0.1744], ["C", 0.85, 0.95, 0.1744], ["C", 0.75, 0.25, 0.1744], ["C", 0.05, 0.35, 0.1744], ["C", 0.95, 0.65, 0.1744], ["C", 0.25, 0.75, 0.1744], ["Si", 0.0, 0.0, 0.1395], ["Si", 0.3, 0.1, 0.1395], ["Si", 0.2, 0.4, 0.1395], ["Si", 0.5, 0.5, 0.1395], ["Si", 0.4, 0.8, 0.1395], ["Si", 0.7, 0.9, 0.1395], ["Si", 0.6, 0.2, 0.1395], ["Si", 0.9, 0.3, 0.1395], ["Si", 0.8, 0.6, 0.1395], ["Si", 0.1, 0.7, 0.1395], ["C", 0.25, 0.25, 0.1046], ["C", 0.35, 0.95, 0.1046], ["C", 0.45, 0.65, 0.1046], ["C", 0.55, 0.35, 0.1046], ["C", 0.65, 0.05, 0.1046], ["C", 0.75, 0.75, 0.1046], ["C", 0.85, 0.45, 0.1046], ["C", 0.95, 0.15, 0.1046], ["C", 0.05, 0.85, 0.1046], ["C", 0.15, 0.55, 0.1046], ["Si", 0.1008, 0.2012, 0.0704], ["Si", 0.1999, 0.8999, 0.0709], ["Si", 0.2956, 0.5975, 0.0681], ["Si", 0.3984, 0.2982, 0.0691], ["Si", 0.5015, 0.9972, 0.0706], ["Si", 0.5999, 0.6991, 0.0701], ["Si", 0.6994, 0.401, 0.0701], ["Si", 0.7984, 0.1024, 0.0706], ["Si", 0.8992, 0.8026, 0.0702], ["Si", 0.0032, 0.5026, 0.0685], ["C", 0.1504, 0.0506, 0.0364], ["C", 0.4524, 0.1452, 0.0355], ["C", 0.3424, 0.4439, 0.0303], ["C", 0.6488, 0.5495, 0.0346], ["C", 0.5502, 0.8476, 0.035], ["C", 0.8474, 0.9546, 0.0358], ["C", 0.7487, 0.2521, 0.035], ["C", 0.0524, 0.349, 0.0332], ["C", 0.9512, 0.6562, 0.0337], ["C", 0.2474, 0.7525, 0.035], ["Si", 0.9945, 0.0162, 0.003], ["Si", 0.3068, 0.0797, 0.0029], ["Si", 0.1986, 0.3609, 0.9932], ["Si", 0.4994, 0.4969, 0.0004], ["Si", 0.4008, 0.7921, 0.0015], ["Si", 0.6995, 0.9012, 0.0016], ["Si", 0.5999, 0.1983, 0.0013], ["Si", 0.8972, 0.3056, 0.0016], ["Si", 0.7991, 0.6045, 0.0013], ["Si", 0.0925, 0.734, 0.9992], ["O", 0.6131, 0.4249, 0.705], ["Ho", 0.7103, 0.3038, 0.5159], ["O", 0.1823, 0.9458, 0.6399], ["O", 0.135, 0.3928, 0.9449], ["Al", 0.4788, 0.1498, 0.5936], ["O", 0.5484, 0.2546, 0.4634], ["Al", 0.917, 0.6249, 0.5029], ["Ho", 0.7405, 0.5291, 0.8556], ["O", 0.1317, 0.601, 0.6221], ["O", 0.7858, 0.2881, 0.5823], ["O", 0.1198, 0.7336, 0.7034], ["Ho", 0.3829, 0.289, 0.5105], ["O", 0.5933, 0.6856, 0.8412], ["O", 0.8493, 0.4545, 0.9767], ["O", 0.6765, 0.5881, 0.6046], ["O", 0.1767, 0.9392, 0.5541], ["Ho", 0.0354, 0.7136, 0.8404], ["Al", 0.7824, 0.0404, 0.6994], ["Al", 0.5347, 0.5801, 0.5681], ["Ho", 0.4235, 0.287, 0.694], ["O", 0.1963, 0.9437, 0.7558], ["O", 0.1574, 0.1363, 0.8351], ["O", 0.4514, 0.6462, 0.976], ["O", 0.1835, 0.3815, 0.527], ["Ho", 0.7157, 0.3887, 0.6405], ["O", 0.9564, 0.1773, 0.521], ["Al", 0.0237, 0.6224, 0.6654], ["Al", 0.057, 0.8851, 0.6745], ["O", 0.4352, 0.7696, 0.662], ["O", 0.9276, 0.4773, 0.682], ["Al", 0.1861, 0.063, 0.5958], ["O", 0.2729, 0.7583, 0.4424], ["O", 0.5334, 0.837, 0.4434], ["Ho", 0.2168, 0.4053, 0.6015], ["Al", 0.5059, 0.9353, 0.6621], ["O", 0.1867, 0.5393, 0.8739], ["O", 0.6871, 0.9714, 0.483], ["O", 0.9073, 0.7379, 0.5451], ["O", 0.8626, 0.6043, 0.8058], ["O", 0.349, 0.2156, 0.7593], ["Ho", 0.495, 0.94, 0.5121], ["O", 0.5459, 0.1467, 0.5416], ["O", 0.3986, 0.1488, 0.8725], ["O", 0.0495, 0.184, 0.6086], ["Ho", 0.9994, 0.0575, 0.779], ["O", 0.166, 0.6341, 0.7883], ["O", 0.3365, 0.4804, 0.7244], ["O", 0.7833, 0.2549, 0.4429], ["O", 0.353, 0.9379, 0.9767], ["O", 0.0398, 0.8799, 0.9761], ["Ho", 0.9787, 0.9321, 0.5177], ["O", 0.6905, 0.3635, 0.8099], ["O", 0.7996, 0.6799, 0.4655], ["O", 0.9466, 0.1592, 0.9768], ["O", 0.2244, 0.3058, 0.6643], ["Ho", 0.4999, 0.6274, 0.711], ["O", 0.0565, 0.6697, 0.4689], ["O", 0.8799, 0.9428, 0.4424], ["Al", 0.2204, 0.7588, 0.7502], ["O", 0.3637, 0.4044, 0.8276], ["Ho", 0.2414, 0.3002, 0.8796], ["O", 0.6205, 0.5317, 0.4417], ["O", 0.3077, 0.1926, 0.5785], ["O", 0.7957, 0.2104, 0.68], ["O", 0.552, 0.3475, 0.9758], ["O", 0.2495, 0.8436, 0.852], ["Ho", 0.3703, 0.6603, 0.8321], ["Ho", 0.72, 0.8137, 0.7896], ["O", 0.3828, 0.5465, 0.5964], ["O", 0.7008, 0.6686, 0.7395], ["O", 0.0152, 0.2869, 0.7539], ["O", 0.3441, 0.4423, 0.4432], ["Al", 0.9034, 0.1591, 0.5774], ["O", 0.5431, 0.4413, 0.5316], ["O", 0.9732, 0.0182, 0.702], ["O", 0.3976, 0.7451, 0.7626], ["O", 0.2657, 0.2131, 0.9738], ["O", 0.5285, 0.2667, 0.6318], ["O", 0.126, 0.0413, 0.4427], ["O", 0.3564, 0.0877, 0.4693], ["Ho", 0.7756, 0.7977, 0.603], ["O", 0.4555, 0.9805, 0.6096], ["O", 0.7629, 0.0156, 0.7553], ["O", 0.4448, 0.041, 0.7036], ["Al", 0.3022, 0.0151, 0.8433], ["O", 0.6504, 0.05, 0.9772], ["Ho", 0.305, 0.764, 0.6039], ["Ho", 0.0188, 0.2485, 0.6828], ["Al", 0.3585, 0.03, 0.7527], ["O", 0.8558, 0.9888, 0.5743], ["O", 0.9217, 0.8873, 0.8164], ["Al", 0.0317, 0.3328, 0.505], ["O", 0.0575, 0.3433, 0.4443], ["O", 0.502, 0.7557, 0.5536], ["O", 0.6875, 0.934, 0.664], ["O", 0.7487, 0.7525, 0.977], ["O", 0.1398, 0.6476, 0.9594], ["O", 0.924, 0.5913, 0.8944], ["O", 0.4387, 0.0083, 0.8031], ["Al", 0.079, 0.5463, 0.9188], ["Ho", 0.5052, 0.2339, 0.8134], ["O", 0.897, 0.4487, 0.509], ["Ho", 0.2104, 0.4015, 0.7719], ["Ho", 0.7947, 0.4644, 0.7488], ["O", 0.9313, 0.7738, 0.6511]]}, "structure_after_r2scan": {"lattice_angstrom": [[8.708, 4.354, 0.0], [-4.354, 8.708, 0.0], [0.0, 0.0, 31.215]], "sites_fractional": [["Si", 0.0002, 0.9957, 0.4118], ["Si", 0.2828, 0.0822, 0.4232], ["Si", 0.2039, 0.398, 0.4154], ["Si", 0.488, 0.4908, 0.4144], ["Si", 0.4049, 0.7969, 0.4134], ["Si", 0.7024, 0.9112, 0.4328], ["Si", 0.6252, 0.2188, 0.4201], ["Si", 0.9133, 0.3038, 0.4138], ["Si", 0.7616, 0.6072, 0.4215], ["Si", 0.1231, 0.7041, 0.4225], ["C", 0.2525, 0.2423, 0.3856], ["C", 0.3494, 0.9514, 0.3834], ["C", 0.4477, 0.6451, 0.3812], ["C", 0.5516, 0.3474, 0.3813], ["C", 0.6524, 0.0547, 0.3893], ["C", 0.7422, 0.7567, 0.3857], ["C", 0.851, 0.4592, 0.386], ["C", 0.9538, 0.1517, 0.3809], ["C", 0.0545, 0.8413, 0.3829], ["C", 0.151, 0.5507, 0.3849], ["Si", 0.1037, 0.1992, 0.3477], ["Si", 0.2011, 0.8985, 0.3481], ["Si", 0.2985, 0.5995, 0.3477], ["Si", 0.4016, 0.2953, 0.3487], ["Si", 0.5034, 0.0036, 0.351], ["Si", 0.601, 0.702, 0.3488], ["Si", 0.7012, 0.4023, 0.3483], ["Si", 0.7973, 0.0995, 0.3494], ["Si", 0.8959, 0.7964, 0.3505], ["Si", 0.9993, 0.5048, 0.3495], ["C", 0.15, 0.05, 0.3138], ["C", 0.45, 0.15, 0.3138], ["C", 0.35, 0.45, 0.3138], ["C", 0.65, 0.55, 0.3138], ["C", 0.55, 0.85, 0.3138], ["C", 0.85, 0.95, 0.3138], ["C", 0.75, 0.25, 0.3138], ["C", 0.05, 0.35, 0.3138], ["C", 0.95, 0.65, 0.3138], ["C", 0.25, 0.75, 0.3138], ["Si", 0.0, 0.0, 0.279], ["Si", 0.3, 0.1, 0.279], ["Si", 0.2, 0.4, 0.279], ["Si", 0.5, 0.5, 0.279], ["Si", 0.4, 0.8, 0.279], ["Si", 0.7, 0.9, 0.279], ["Si", 0.6, 0.2, 0.279], ["Si", 0.9, 0.3, 0.279], ["Si", 0.8, 0.6, 0.279], ["Si", 0.1, 0.7, 0.279], ["C", 0.25, 0.25, 0.2441], ["C", 0.35, 0.95, 0.2441], ["C", 0.45, 0.65, 0.2441], ["C", 0.55, 0.35, 0.2441], ["C", 0.65, 0.05, 0.2441], ["C", 0.75, 0.75, 0.2441], ["C", 0.85, 0.45, 0.2441], ["C", 0.95, 0.15, 0.2441], ["C", 0.05, 0.85, 0.2441], ["C", 0.15, 0.55, 0.2441], ["Si", 0.1, 0.2, 0.2092], ["Si", 0.2, 0.9, 0.2092], ["Si", 0.3, 0.6, 0.2092], ["Si", 0.4, 0.3, 0.2092], ["Si", 0.5, 1.0, 0.2092], ["Si", 0.6, 0.7, 0.2092], ["Si", 0.7, 0.4, 0.2092], ["Si", 0.8, 0.1, 0.2092], ["Si", 0.9, 0.8, 0.2092], ["Si", 1.0, 0.5, 0.2092], ["C", 0.15, 0.05, 0.1744], ["C", 0.45, 0.15, 0.1744], ["C", 0.35, 0.45, 0.1744], ["C", 0.65, 0.55, 0.1744], ["C", 0.55, 0.85, 0.1744], ["C", 0.85, 0.95, 0.1744], ["C", 0.75, 0.25, 0.1744], ["C", 0.05, 0.35, 0.1744], ["C", 0.95, 0.65, 0.1744], ["C", 0.25, 0.75, 0.1744], ["Si", 0.0, 0.0, 0.1395], ["Si", 0.3, 0.1, 0.1395], ["Si", 0.2, 0.4, 0.1395], ["Si", 0.5, 0.5, 0.1395], ["Si", 0.4, 0.8, 0.1395], ["Si", 0.7, 0.9, 0.1395], ["Si", 0.6, 0.2, 0.1395], ["Si", 0.9, 0.3, 0.1395], ["Si", 0.8, 0.6, 0.1395], ["Si", 0.1, 0.7, 0.1395], ["C", 0.25, 0.25, 0.1046], ["C", 0.35, 0.95, 0.1046], ["C", 0.45, 0.65, 0.1046], ["C", 0.55, 0.35, 0.1046], ["C", 0.65, 0.05, 0.1046], ["C", 0.75, 0.75, 0.1046], ["C", 0.85, 0.45, 0.1046], ["C", 0.95, 0.15, 0.1046], ["C", 0.05, 0.85, 0.1046], ["C", 0.15, 0.55, 0.1046], ["Si", 0.1012, 0.2015, 0.07], ["Si", 0.1997, 0.8999, 0.0707], ["Si", 0.2958, 0.5972, 0.0679], ["Si", 0.3984, 0.2979, 0.0688], ["Si", 0.5016, 0.9973, 0.0703], ["Si", 0.6001, 0.6991, 0.0699], ["Si", 0.6996, 0.4008, 0.0699], ["Si", 0.7983, 0.1022, 0.0703], ["Si", 0.8993, 0.8025, 0.0699], ["Si", 0.0035, 0.5025, 0.0681], ["C", 0.1505, 0.0505, 0.0364], ["C", 0.4526, 0.1448, 0.0355], ["C", 0.3426, 0.4434, 0.0304], ["C", 0.6495, 0.5495, 0.0346], ["C", 0.5502, 0.8476, 0.035], ["C", 0.8472, 0.9545, 0.0358], ["C", 0.7487, 0.2519, 0.0349], ["C", 0.0535, 0.3498, 0.0325], ["C", 0.9517, 0.6562, 0.0335], ["C", 0.2474, 0.7523, 0.035], ["Si", 0.9947, 0.0162, 0.0031], ["Si", 0.3068, 0.0794, 0.0029], ["Si", 0.2012, 0.3614, 0.9922], ["Si", 0.4997, 0.4963, 0.0008], ["Si", 0.4007, 0.792, 0.0015], ["Si", 0.6994, 0.9013, 0.0015], ["Si", 0.5998, 0.1979, 0.0012], ["Si", 0.8974, 0.3055, 0.0014], ["Si", 0.7996, 0.6044, 0.0011], ["Si", 0.0931, 0.7339, 0.999], ["O", 0.6257, 0.4319, 0.7024], ["Ho", 0.7141, 0.3016, 0.5151], ["O", 0.1969, 0.9475, 0.6371], ["O", 0.1498, 0.3966, 0.9426], ["Al", 0.4902, 0.1524, 0.5928], ["O", 0.5504, 0.2577, 0.4634], ["Al", 0.9176, 0.6275, 0.5027], ["Ho", 0.758, 0.5328, 0.851], ["O", 0.1454, 0.6057, 0.6205], ["O", 0.7911, 0.2876, 0.5812], ["O", 0.1341, 0.7389, 0.7016], ["Ho", 0.3889, 0.2897, 0.5104], ["O", 0.6125, 0.6888, 0.8365], ["O", 0.8494, 0.4543, 0.9768], ["O", 0.6879, 0.5932, 0.6023], ["O", 0.1821, 0.9482, 0.551], ["Ho", 0.0548, 0.7141, 0.8376], ["Al", 0.7985, 0.0459, 0.6981], ["Al", 0.5435, 0.5821, 0.5669], ["Ho", 0.4368, 0.2948, 0.6921], ["O", 0.2127, 0.9492, 0.7533], ["O", 0.1727, 0.1426, 0.8327], ["O", 0.4519, 0.6455, 0.9767], ["O", 0.1894, 0.3832, 0.5274], ["Ho", 0.7261, 0.3926, 0.6386], ["O", 0.9613, 0.1801, 0.5201], ["Al", 0.0374, 0.627, 0.6638], ["Al", 0.072, 0.8902, 0.6725], ["O", 0.4504, 0.7749, 0.6609], ["O", 0.9411, 0.4811, 0.6804], ["Al", 0.1941, 0.0669, 0.5938], ["O", 0.2719, 0.7571, 0.4417], ["O", 0.5332, 0.8376, 0.4436], ["Ho", 0.2295, 0.41, 0.6009], ["Al", 0.5219, 0.9406, 0.6605], ["O", 0.2107, 0.5516, 0.8728], ["O", 0.6863, 0.9737, 0.4824], ["O", 0.9124, 0.7428, 0.5444], ["O", 0.8797, 0.6097, 0.8023], ["O", 0.3647, 0.2234, 0.7567], ["Ho", 0.4962, 0.9422, 0.5116], ["O", 0.5518, 0.1485, 0.5401], ["O", 0.4129, 0.1589, 0.8703], ["O", 0.0591, 0.1884, 0.6076], ["Ho", 0.0177, 0.0601, 0.7762], ["O", 0.1835, 0.6372, 0.7859], ["O", 0.3538, 0.4868, 0.7223], ["O", 0.7846, 0.255, 0.4429], ["O", 0.3532, 0.9375, 0.9768], ["O", 0.0399, 0.8801, 0.9765], ["Ho", 0.9861, 0.9358, 0.5173], ["O", 0.7018, 0.3726, 0.8057], ["O", 0.7985, 0.6809, 0.4656], ["O", 0.9465, 0.1589, 0.9768], ["O", 0.237, 0.312, 0.6634], ["Ho", 0.5151, 0.6335, 0.7094], ["O", 0.0547, 0.6693, 0.4677], ["O", 0.8799, 0.9429, 0.4423], ["Al", 0.2359, 0.7641, 0.748], ["O", 0.3749, 0.4089, 0.8246], ["Ho", 0.2551, 0.306, 0.8759], ["O", 0.6224, 0.531, 0.441], ["O", 0.3185, 0.1955, 0.5782], ["O", 0.8085, 0.2171, 0.6792], ["O", 0.5511, 0.3473, 0.976], ["O", 0.2679, 0.8486, 0.8486], ["Ho", 0.3872, 0.6666, 0.8288], ["Ho", 0.7455, 0.8133, 0.7874], ["O", 0.3968, 0.5471, 0.5976], ["O", 0.7164, 0.6726, 0.7368], ["O", 0.0364, 0.2877, 0.7517], ["O", 0.3453, 0.442, 0.4428], ["Al", 0.9123, 0.1621, 0.5767], ["O", 0.5495, 0.4405, 0.5311], ["O", 0.9901, 0.0256, 0.6994], ["O", 0.4128, 0.749, 0.7607], ["O", 0.2658, 0.2119, 0.974], ["O", 0.5405, 0.2715, 0.6303], ["O", 0.128, 0.0403, 0.4424], ["O", 0.3595, 0.0904, 0.4688], ["Ho", 0.7883, 0.8017, 0.6028], ["O", 0.4742, 0.9815, 0.6075], ["O", 0.7843, 0.0158, 0.7537], ["O", 0.4596, 0.0487, 0.7012], ["Al", 0.3175, 0.022, 0.8411], ["O", 0.6501, 0.0498, 0.977], ["Ho", 0.3209, 0.7642, 0.6035], ["Ho", 0.0312, 0.2556, 0.6816], ["Al", 0.3738, 0.0375, 0.7503], ["O", 0.8665, 0.9915, 0.5738], ["O", 0.9454, 0.8869, 0.8132], ["Al", 0.0361, 0.3373, 0.5056], ["O", 0.0597, 0.3442, 0.4443], ["O", 0.4979, 0.7541, 0.5513], ["O", 0.7034, 0.9393, 0.6626], ["O", 0.7488, 0.7527, 0.977], ["O", 0.1417, 0.6504, 0.9589], ["O", 0.9426, 0.5866, 0.8898], ["O", 0.4523, 0.0183, 0.8008], ["Al", 0.097, 0.5507, 0.9163], ["Ho", 0.5168, 0.2418, 0.8108], ["O", 0.8992, 0.4508, 0.5088], ["Ho", 0.2259, 0.4071, 0.7687], ["Ho", 0.8052, 0.4704, 0.7454], ["O", 0.9455, 0.7786, 0.6495]]}, "definitions": "The barrier for holes is the channel's valence edge less the insulator's, and that for electrons is the insulator's conduction edge less the channel's. By our own rule, the glass's valence edge passes over one filled level for every 20 anions, which in oxides usually puts it 0.2 to 0.7 eV under the highest, and with nitrogen can put it further. Its conduction edge passes over up to as many empty levels that are spread over fewer than ten atoms.", "run_times": ["r²SCAN and HSE06 on the channel's crystal in our DFT code (8 atoms): 9 s on 16 vCPUs (AMD EPYC).", "melt, quench and vibrations of the glass with PET-MAD, 6 runs (105 atoms): 2,509 to 5,559 s each on 4 vCPUs (AMD EPYC).", "r²SCAN relaxation of the glass in our DFT code, 6 runs (105 atoms): 148 to 268 s each on 16 vCPUs (AMD EPYC, Intel Xeon).", "levels of the glass in our DFT code, once with HSE06 and twice with dielectric-dependent PBE0, 6 runs (105 atoms): 164 to 646 s each on 16 vCPUs (AMD EPYC, Intel Xeon).", "melt and quench of the insulator on the channel with PET-MAD, 10 runs (235 atoms): 558 to 3,200 s each on 16 vCPUs (AMD EPYC, Intel Xeon).", "r²SCAN relaxation of the stack in our DFT code, 10 runs (235 atoms): 97 to 312 s each on 16 vCPUs (AMD EPYC, Intel Xeon)."]}